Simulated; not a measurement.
{"formula": "K2Co3AcF12", "space_group": "R-3", "property": "orbital make-up of the electronic states", "method": {"name": "r²SCAN+U (U = 2.3 eV on Co), with Löwdin's projections of the states", "program": "our DFT code", "known_error": "In our tests on eleven compounds of Cr to Ni, VASP's U, which acts on other orbitals than our DFT code's, gave the d states 1 to 9 points more of the valence edge, in one made the lowest empty state another band's, and moved the d states' centre up by up to 0.4 eV and the anion's p down by up to 0.6 in the five where those were compared, while another choice of orbitals often changes a share by 10 to 60% of itself."}, "notes": ["Our DFT code projects the states on free atoms' orbitals, made orthogonal by Löwdin's method, and our own script averages over energy, so counts and shares are approximate.", "A shell's centre is the mean energy of the middle 80% of its filled states, over all its element's atoms, and its marks are the means around their 10% and 90% points. Its count includes its share of the bonds, so a formally empty shell has one too.", "What a shell has below the lowest energy that is counted, as in the 2s bands of N, O and F, is left out, so its count can be short.", "Energies are from the Fermi level, and states are counted down to −12 eV, or −17 for K 3p. A shell may have gaps between its marks, so its centre is a mean and needn't be a level. Weight in a distant band can pull a mark far out, and the centre too.", "The U lowers the filled states of the shell that it acts on and raises the empty ones, so these figures depend on its size.", "Densities of states are of both spins, and are converged to about 5%, except beside narrow peaks and in dips. Those at the Fermi level are averaged over about 0.1 eV, so beside a steep edge they take in its tail.", "The empty d shell of K isn't projected on, though those of Ca, Sr and Ba are. So the other atoms' figures take in part of that weight, and can read up to about a fifth higher than they would beside one of those three.", "The rest of the states lies in shells that aren't named, such as most elements' outer s, or in no orbital, as between the atoms. Most metals' empty p shells aren't projected on, so their neighbours' counts and shares take in part of that weight.", "The d shell of Ac is wide enough to take in part of the neighbours' states, so its weight in the filled states and at the Fermi level can be too high.", "The f shell of Ac is empty in the free atom, so its count is mixed in from other states, and its weight in the filled states and at the Fermi level depends much on the projection.", "The values leave out spin–orbit coupling.", "The remaining notes are on the crystal's structure and ground state.", "r²SCAN+U can choose the wrong magnetic order, or give one to a crystal that really has none.", "With a U, an order of the d orbitals can distort a crystal far more than it really does."], "caution": "The crystal's structure or ground state is in some doubt; see the notes after the results.", "values": {"filled_shells": {"K 3p": {"electrons_per_atom": 6.0, "centre_eV": -11.85, "lower_mark_eV": -11.9, "upper_mark_eV": -11.8}, "Co 3d": {"electrons_per_atom": 6.9, "centre_eV": -3.59, "lower_mark_eV": -6.4, "upper_mark_eV": -0.7}, "Ac 6d": {"electrons_per_atom": 0.8, "centre_eV": -4.39, "lower_mark_eV": -6.0, "upper_mark_eV": -3.0}, "Ac 5f": {"electrons_per_atom": 0.4, "centre_eV": -4.01, "lower_mark_eV": -6.1, "upper_mark_eV": -2.6}, "F 2p": {"electrons_per_atom": 5.7, "centre_eV": -3.79, "lower_mark_eV": -5.8, "upper_mark_eV": -2.3}}, "states_at_the_fermi_level_per_eV_per_atom": 0.3, "mean_states_per_eV_per_atom_in_ranges_from_the_fermi_level": {"−1.5 to 0 eV": 0.29, "−0.3 to 0 eV": 0.37, "0 to 0.3 eV": 0.19, "0 to 1.5 eV": 0.037}, "shares_at_the_fermi_level_percent": {"Co 3d": 84, "F 2p": 15, "the rest": 1}, "states_at_the_fermi_level_per_eV_per_atom_of_its_element": {"Co 3d": 1.54, "Ac 6d": 0.003, "Ac 5f": 0.002, "F 2p": 0.067}}, "structure": {"cell": {"a": 7.524, "c": 16.551}, "sites": [["K", "6c", 0, 0, 0.3862], ["Co", "9d", 0.5, 0, 0.5], ["Ac", "3a", 0, 0, 0], ["F", "18f", 0.0387, 0.5157, 0.3833], ["F", "18f", 0.0857, 0.5444, 0.8063]], "relaxed_in": "r²SCAN+U (U = 2.3 eV on Co)", "starting_structure": "a calculated one from the Alexandria database"}, "ground_state": {"method": "r²SCAN+U", "program": "our DFT code", "energy_above_hull_meV_per_atom": 66, "magnetic_order": "ferromagnetic", "kind_of_order_is_decided_in_this_method": false}, "notes_on_the_results": {"notes": ["Within 1.5 eV of the Fermi level the density of states, per eV and atom and averaged over about 0.1 eV, is highest (1.27) at −1.05 eV. It stays above half of that from −1.13 to −0.93 eV. Within 1.5 eV of the Fermi level it is lowest (0.000) at the upper end of that range.", "The remaining notes are on the crystal's structure and ground state.", "The crystal's structure is within 0.1 Å of space group R-3m.", "The crystal's relaxation began in space group R-3m with 18 atoms in the primitive cell, and didn't keep that symmetry.", "The magnetic order is undecided, since the lowest states are too close to rank with confidence.", "The electrons with a U may settle in several states, and this is the lowest that a search found in this cell.", "The ground state's Fermi level lies about 0.2 eV above a gap of about 0.7 eV, with 2 electrons between them for every 18 atoms, and about 0.2 eV below a gap of about 2.6 eV, with 1 hole between them for every 18 atoms.", "The crystal comes out as a metal with its U, which suits insulators: a U favours moments, and an order of charges or orbitals that would open a gap can be missed."]}, "run_times": {"this_property": ["Our DFT code, r²SCAN+U single point with density of states (18 atoms, 6×6×6 k-mesh, 11×11×11 k-mesh for the density of states, spin-polarised): 2.6 min on 16 vCPUs (Intel Xeon)."]}}